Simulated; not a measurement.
{"formula": "Zr4NSe5", "space_group": "C2/m", "property": "plasma frequency and Fermi velocity", "method": {"name": "r²SCAN", "program": "The DFT code and BoltzTraP2 26.3.1", "known_error": "In our tests on 28 metals, its plasma frequencies missed the measured ones by 13% in the median and were mostly too high, most of all in the magnets Fe and FeSn, at 1.7 and 2.6 times the measured."}, "notes": ["BoltzTraP2 interpolated the bands from 13885 irreducible k-points. The sums over the Fermi surface are at 300 K, without spin–orbit coupling. The plasma frequency is Drude's, unscreened. All electrons are taken to have one mean free path λ, which isn't calculated. Correlations that make electrons heavier are left out."], "values": {"plasma_frequency_eV": 2.2, "rms_fermi_velocity_1e5_m_per_s": 3.56, "resistivity_times_mean_free_path_1e-16_ohm_m2": 39.3, "lowest_plasma_frequency_eV": 0.99, "highest_plasma_frequency_eV": 3.41, "resistivity_times_mean_free_path_along_best_axis_1e-16_ohm_m2": 17.1, "resistivity_times_mean_free_path_along_worst_axis_1e-16_ohm_m2": 155}, "structure": {"cell": {"a": 16.234, "b": 3.621, "c": 7.388, "beta": 102.62}, "sites": [["Zr", "4i", 0.1437, 0, 0.0717], ["Zr", "4i", 0.499, 0, 0.2177], ["N", "2a", 0, 0, 0], ["Se", "2c", 0, 0, 0.5], ["Se", "4i", 0.3295, 0, 0.1782], ["Se", "4i", 0.3352, 0, 0.6619]], "relaxed_in": "r²SCAN", "starting_structure": "a calculated one from the Alexandria database"}, "ground_state": {"method": "r²SCAN", "program": "dft", "energy_above_hull_meV_per_atom": 98, "magnetic_order": "none"}, "notes_on_the_results": {"notes": ["The plasma frequency is 3.41 eV along b, 1.40 at 3° from [10−1] and 0.99 at 25° from the normal to the ab plane, with a root mean square of 2.20. On their own k-mesh, these sums have 0.31 states per eV and atom at the Fermi level.", "The resistivity times λ is 17.1 × 10⁻¹⁶ Ω m² along b, 87.9 at 12° from [10−1] and 155 at 30° from [101], with a harmonic mean of 39.3."]}, "run_times": {"this_property": ["r²SCAN single point with band energies, 22 runs (10 atoms, 240 k-points): from 13 s (bands at 262 k-points) to 44 s (bands at 1,736 k-points) on 16 vCPUs (AMD EPYC), summing to 11 min.", "BoltzTraP2, band interpolation and Boltzmann transport, 4 runs (10 atoms, 3 bands): from 2 s (262 irreducible k-points) to 16 s (2,018 irreducible k-points) on 4 vCPUs (Intel Xeon), summing to 25 s.", "BoltzTraP2, band interpolation and Boltzmann transport, 2 runs (10 atoms, 3 bands): 91 s (6,421 irreducible k-points) and 9.3 min (13,885 irreducible k-points) on 32 vCPUs (Intel Xeon).", "Together these used 8.7 vCPU-hours."]}}